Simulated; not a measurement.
{"layers_of": "Cp", "formula": "C5H5", "series": "Only the coverage changes.", "abbreviations": {"Cp": "cyclopentadienyl, C5H5"}, "face": "tetragonal WSi₂(112)", "about": "Part of a network of reactions for the thermal atomic layer deposition of WSi2 on itself. The slab was cut from the crystal at rev-vdW-DF2's lattice (a = 3.226, c = 7.858 Å), and is 8.4 Å thick, with its lowest 57% of atoms held and Si outermost. In rev-vdW-DF2 it had the lowest surface energy of 19 endings of 9 low-index faces that aren't polar, each in its smallest cell, at chemical potentials midway between those of the film's equilibria with its two neighbouring solids. In rev-vdW-DF2's tests of this slab with Cl, CO and an adatom, a finer k-mesh than the energies' moved an energy of adsorption by up to 0.005 eV (0.3%), a wider cell (where the site was the same) by 0.04 eV (2.4%), and more held layers by 0.09 eV (5.5%), where the percentages are of those energies' mean size. Its outer atoms shift off their symmetric places, in patterns that lie within 0.02 eV a cell of one another. The film is taken to be this form of the crystal, though it may grow in another, or be amorphous.", "method": "Plane-wave PAW DFT in our DFT code. rev-vdW-DF2 made the structures and vibrations, from starts that learned potentials proposed, and r²SCAN+rVV10, optB88-vdW and RPBE are single points on those structures. optB88-vdW is close kin to rev-vdW-DF2, so their agreement shows little. RPBE has no dispersion, so it binds large fragments too weakly, to the slab and to each other. A star marks what is adsorbed. Energies are electronic, with no zero-point energy unless they say so. PET-MAD ran with D3 dispersion. The slab is W24Si60, with its lowest 48 atoms held, in a cell of 1.24 nm² by 27.5 Å, with a dipole correction. Its k-mesh is 2×2 shifted for structures and 3×3 for energies, which are extrapolated from a Gaussian smearing of 0.2 eV. Each energy had a search for lower electronic states. rev-vdW-DF2's also tested for a magnet, and the other methods have spin only where it found one. Each layer is the lowest that was found with every copy whole and touching the slab, and with no atom of the slab over about 1.8 Å from its site. It has to repeat with the cell, so an order that doesn't fit is missed. Copies may not come within bonding distance, of about 1.25 single bonds, except by metal, Si or B atoms, or as bare P. Nothing here tests a layer against breaking up, or against a compound of the film. The cell holds only a few copies, and some counts can't pack evenly in it. So where the binding jumps, and by how much, depends on the cell as well as on the ligand. ", "known_errors": ["Against 9 binding energies of H, O and small molecules on Ru, Rh and Ir, derived from measurements, the mean absolute error was 0.33 eV (29% of the mean size) in rev-vdW-DF2, 0.49 (43%) in r²SCAN+rVV10, 0.33 (29%) in optB88-vdW and 0.29 (25%) in RPBE. In rev-vdW-DF2, all of them were too strong. RPBE's error is mostly that of NH₃ and two alkanes, which it binds too weakly or not at all. In rev-vdW-DF2, 7 differences between them of over 0.2 eV (0.61 on average) were 25% off, and 100% had the right sign. So rev-vdW-DF2 missed our pass mark (0.2 eV and 25%, with differences under 50% off and 85% right in sign). Trends between faces are barely tested. No measured case had a halogen, a precursor or a large ligand, or was on Mo or a compound.", "Against the 7 densest layers seen in vacuum on Ru and Rh, the mean absolute error was 0.10 of a layer (17% of the mean size) in rev-vdW-DF2, 0.14 (23%) in r²SCAN+rVV10, 0.10 (17%) in optB88-vdW and 0.08 (14%) in RPBE. Ours end where one more molecule binds by under 30 kT, partly at assumed temperatures, and Cl's and Br's were 56% and 31% too dense in rev-vdW-DF2, though slow sticking may limit the measured ones. Against 2 measured falls of binding with coverage on Ru, the mean absolute error was 0.18 eV (41% of the mean size) in rev-vdW-DF2, 0.15 (34%) in r²SCAN+rVV10, 0.18 (40%) in optB88-vdW and 0.07 (16%) in RPBE. So rev-vdW-DF2 met our pass mark (20% in the layers, and 0.2 eV and 50% in the falls). No measured case was of a large ligand, or on Mo or a compound.", "For 42 random fragments and faces, a search twice as long from another seed differed by 0.010 eV a copy on average over 216 counts (4% of their mean change with coverage), and 0.24 at worst, where no atom of the slab had moved by over 0.8 Å. Where one had, it was 0.037 eV a copy on average over 69 counts (11% of their mean change with coverage), and 0.23 at worst.", "In 54 random cases with no spin in the narrower cells, VASP's r²SCAN+rVV10 gave the changes in a copy's mean energy with coverage within 0.011 eV of this program's on average (2.4% of their mean size), and 0.05 eV at worst."], "search": "At each count the learned potential PET-MAD began 64 to 96 relaxations, of ordered and random arrangements and of changes to the lowest. Another learned potential also ranked the lowest, with short anneals. DFT relaxed up to 5 of each count, and a lower one may exist.", "reaction": "5 CH4(g) → (Cp)* + 7.5 H2(g)", "how_to_read": "A further copy's energy is the mean for those added since the row before. Structures have z from the clean slab's highest atom, and leave out H. Distances between copies leave out H.", "clean_face_in_rev-vdW-DF2": {"sides_Å": [[12.88, 0.0], [-3.26, 9.66]], "repeats_of_its_smallest_cell": 6, "work_function_eV": 4.63, "highest_atoms_Å": "Si 4.67 4.68 -1.62; Si 7.90 1.46 -1.62; Si 11.11 4.68 -1.62; Si 1.46 1.46 -1.62; Si 1.44 7.89 -1.62; Si 7.88 7.90 -1.62; W 7.12 3.92 -1.21; W 10.36 0.70 -1.21; W 0.68 3.92 -1.21; W 3.92 0.70 -1.21; W 3.89 7.14 -1.21; W 10.33 7.14 -1.21; Si 6.29 6.27 -0.50; Si 9.53 3.05 -0.50; Si -0.15 6.27 -0.50; Si 3.09 3.05 -0.50; Si 3.06 9.49 -0.50; Si 9.50 9.49 -0.50; Si 5.70 2.22 0.00; Si 5.67 8.66 0.00; Si 12.14 2.22 0.00; Si -0.76 8.66 0.00; Si 2.47 5.44 0.00; Si 8.91 5.44 0.00"}, "layers": [{"copies": 1, "per_nm²": 0.8, "each_further_copy_eV": {"rev-vdW-DF2": 4.79, "r²SCAN+rVV10": 5.49, "optB88-vdW": 4.74, "RPBE": 6.22, "range": "1.48 eV, 28% of their mean size (0.75 eV without RPBE)", "signs": "agree"}, "in_rev-vdW-DF2": {"copies_by_their_bonds": {"C to 1 Si (×3)": 1}, "bonds_to_the_slab_Å": {"C–Si": "1.95 to 1.99"}, "mean_bader_charge_e": -1.59, "work_function_eV": 4.3, "largest_move_of_a_slab_atom_Å": 0.35, "structure_Å": "C 8.45 7.50 2.34; C 7.50 8.45 2.34; C 6.18 7.93 1.89; C 6.42 6.42 1.66; C 7.94 6.17 1.88"}}, {"copies": 2, "per_nm²": 1.6, "each_further_copy_eV": {"rev-vdW-DF2": 5.03, "r²SCAN+rVV10": 5.75, "optB88-vdW": 4.92, "RPBE": 6.38, "range": "1.46 eV, 26% of their mean size (0.83 eV without RPBE)", "signs": "agree"}, "mean_of_all_copies_eV": {"rev-vdW-DF2": 4.91, "r²SCAN+rVV10": 5.62, "optB88-vdW": 4.83, "RPBE": 6.3}, "in_rev-vdW-DF2": {"copies_by_their_bonds": {"C to 1 Si (×3)": 1, "C to 1 Si": 1}, "bonds_to_the_slab_Å": {"C–Si": "1.95 to 2.00"}, "to_the_nearest_other_copy_Å": "3.95", "mean_bader_charge_e": -1.11, "work_function_eV": 4.39, "largest_move_of_a_slab_atom_Å": 0.37, "structure_Å": "C 8.45 7.44 2.38; C 7.50 8.40 2.39; C 6.18 7.90 1.91; C 6.42 6.39 1.65; C 7.93 6.13 1.89; C 1.09 3.08 2.86; C 0.28 4.28 2.84; C -0.99 3.96 2.43; C -1.02 2.52 2.09; C 0.32 2.02 2.46"}}, {"copies": 3, "per_nm²": 2.4, "each_further_copy_eV": {"rev-vdW-DF2": 5.12, "r²SCAN+rVV10": 5.87, "optB88-vdW": 4.99, "RPBE": 6.46, "range": "1.47 eV, 26% of their mean size (0.88 eV without RPBE)", "signs": "agree"}, "mean_of_all_copies_eV": {"rev-vdW-DF2": 4.98, "r²SCAN+rVV10": 5.7, "optB88-vdW": 4.88, "RPBE": 6.35}, "in_rev-vdW-DF2": {"copies_by_their_bonds": {"C to 1 Si": 2, "C to 1 Si (×3)": 1}, "bonds_to_the_slab_Å": {"C–Si": "1.95 to 2.00"}, "to_the_nearest_other_copy_Å": "3.84 to 3.95", "mean_bader_charge_e": -0.95, "work_function_eV": 4.48, "largest_move_of_a_slab_atom_Å": 0.36, "structure_Å": "C 8.46 7.42 2.38; C 7.52 8.38 2.39; C 6.20 7.89 1.91; C 6.42 6.38 1.67; C 7.94 6.11 1.89; C 6.80 0.70 3.17; C 5.41 0.30 3.18; C 4.67 1.26 2.56; C 5.58 2.32 2.06; C 6.92 1.90 2.54; C 1.03 3.24 2.89; C 0.12 4.36 2.85; C -1.10 3.94 2.42; C -1.01 2.50 2.09; C 0.36 2.11 2.49"}}, {"copies": 4, "per_nm²": 3.2, "each_further_copy_eV": {"rev-vdW-DF2": 5.19, "r²SCAN+rVV10": 5.82, "optB88-vdW": 5.03, "RPBE": 6.65, "range": "1.62 eV, 29% of their mean size (0.79 eV without RPBE)", "signs": "agree"}, "mean_of_all_copies_eV": {"rev-vdW-DF2": 5.03, "r²SCAN+rVV10": 5.73, "optB88-vdW": 4.92, "RPBE": 6.43}, "in_rev-vdW-DF2": {"copies_by_their_bonds": {"C to 1 Si": 4}, "bonds_to_the_slab_Å": {"C–Si": "1.96 to 1.98"}, "to_the_nearest_other_copy_Å": "3.51", "mean_bader_charge_e": -0.6, "work_function_eV": 4.46, "largest_move_of_a_slab_atom_Å": 0.2, "structure_Å": "C -1.54 6.48 2.91; C -0.10 6.41 2.73; C 0.35 7.62 2.27; C -0.82 8.52 2.08; C -1.97 7.72 2.55; C 6.66 1.31 3.52; C 5.25 0.97 3.59; C 4.56 1.77 2.73; C 5.52 2.64 2.02; C 6.84 2.31 2.61; C 6.30 6.41 2.73; C 4.86 6.50 2.91; C 4.45 7.76 2.55; C 5.62 8.52 2.08; C 6.77 7.61 2.27; C 11.63 0.96 3.58; C 13.06 1.25 3.52; C 13.27 2.25 2.61; C 11.96 2.64 2.02; C 10.97 1.79 2.72"}}, {"copies": 5, "per_nm²": 4.0, "each_further_copy_eV": {"rev-vdW-DF2": 5.63, "r²SCAN+rVV10": 6.28, "optB88-vdW": 5.44, "RPBE": 7.33, "range": "1.89 eV, 31% of their mean size (0.84 eV without RPBE)", "signs": "agree"}, "mean_of_all_copies_eV": {"rev-vdW-DF2": 5.15, "r²SCAN+rVV10": 5.84, "optB88-vdW": 5.02, "RPBE": 6.61}, "in_rev-vdW-DF2": {"copies_by_their_bonds": {"C to 1 Si": 5}, "bonds_to_the_slab_Å": {"C–Si": "1.94 to 1.97"}, "to_the_nearest_other_copy_Å": "3.27 to 3.41", "mean_bader_charge_e": -0.62, "work_function_eV": 4.5, "largest_move_of_a_slab_atom_Å": 0.39, "structure_Å": "C 1.56 5.33 3.92; C 2.02 6.70 3.77; C 2.79 6.79 2.64; C 2.85 5.45 2.00; C 2.04 4.58 2.89; C 6.58 5.71 3.20; C 6.74 7.11 2.86; C 7.93 7.28 2.20; C 8.58 5.95 2.05; C 7.68 5.02 2.75; C 10.11 2.22 3.57; C 10.60 3.59 3.56; C 11.63 3.69 2.67; C 11.87 2.35 2.06; C 10.85 1.48 2.69; C 6.58 0.60 3.22; C 5.19 0.78 3.58; C 4.69 1.85 2.88; C 5.76 2.40 2.02; C 6.95 1.56 2.32; C -2.12 7.99 3.67; C -2.33 9.42 3.50; C -1.47 9.88 2.55; C -0.66 8.74 2.04; C -1.14 7.58 2.82"}}, {"copies": 6, "per_nm²": 4.8, "each_further_copy_eV": {"rev-vdW-DF2": 6.61, "r²SCAN+rVV10": 7.33, "optB88-vdW": 6.43, "RPBE": 8.34, "range": "1.91 eV, 27% of their mean size (0.90 eV without RPBE)", "signs": "agree"}, "mean_of_all_copies_eV": {"rev-vdW-DF2": 5.4, "r²SCAN+rVV10": 6.09, "optB88-vdW": 5.26, "RPBE": 6.9}, "in_rev-vdW-DF2": {"copies_by_their_bonds": {"C to 1 Si": 6}, "bonds_to_the_slab_Å": {"C–Si": "1.93 to 1.94"}, "to_the_nearest_other_copy_Å": "2.96 to 2.98", "mean_bader_charge_e": -0.62, "work_function_eV": 4.38, "largest_move_of_a_slab_atom_Å": 0.27, "structure_Å": "C 5.51 1.60 4.03; C 6.91 1.62 3.67; C 7.06 2.28 2.48; C 5.72 2.71 2.00; C 4.79 2.22 3.05; C 1.08 4.92 3.84; C 2.52 4.71 3.94; C 3.14 5.30 2.88; C 2.10 5.93 2.02; C 0.83 5.62 2.70; C -1.14 7.90 4.02; C 0.25 8.30 3.88; C 0.41 8.95 2.70; C -0.91 9.03 2.01; C -1.83 8.31 2.92; C 12.04 1.57 4.02; C 13.44 1.66 3.66; C 13.55 2.32 2.47; C 12.18 2.69 2.01; C 11.28 2.16 3.06; C 7.58 4.86 3.84; C 9.02 4.66 3.92; C 9.62 5.26 2.86; C 8.57 5.90 2.02; C 7.30 5.58 2.72; C 5.35 7.87 4.02; C 6.74 8.27 3.86; C 6.88 8.93 2.68; C 5.55 9.02 2.01; C 4.64 8.29 2.93"}}, {"copies": 7, "per_nm²": 5.6, "mean_of_all_copies_eV": {"rev-vdW-DF2": 5.82, "r²SCAN+rVV10": 6.53, "optB88-vdW": 5.71, "RPBE": 7.51}, "in_rev-vdW-DF2": {"copies_by_their_bonds": {"C to 1 Si": 6, "C to 1 Si (×2); C to 1 Si and 1 W (×2); C to 1 W": 1}, "bonds_to_the_slab_Å": {"C–Si": "1.88 to 2.35", "C–W": "2.17 to 2.61"}, "to_the_nearest_other_copy_Å": "2.85 to 3.12", "mean_bader_charge_e": -0.86, "work_function_eV": 4.05, "largest_move_of_a_slab_atom_Å": 1.66, "structure_Å": "C 12.07 1.75 3.35; C 11.32 2.24 4.37; C 10.01 2.58 3.88; C 9.95 2.29 2.55; C 11.27 1.76 2.10; C 9.45 6.42 3.96; C 8.18 5.70 4.05; C 7.95 5.07 2.86; C 9.08 5.33 1.96; C 9.96 6.24 2.71; C 3.26 6.90 0.85; C 1.98 6.31 1.35; C 0.86 7.20 0.81; C 1.47 8.63 0.70; C 3.00 8.37 0.74; C 6.39 1.62 3.10; C 6.36 2.39 4.22; C 5.50 3.53 3.99; C 5.00 3.47 2.73; C 5.48 2.22 2.08; C 1.83 -0.44 2.09; C 2.12 0.99 2.35; C 2.91 1.11 3.46; C 3.18 -0.21 3.98; C 2.57 -1.13 3.19; C 10.63 -1.29 2.74; C 9.35 -1.71 2.13; C 8.34 -1.40 3.20; C 9.00 -0.89 4.28; C 10.42 -0.83 4.00; C 0.03 5.43 4.31; C 1.39 5.34 4.79; C 2.10 4.53 3.95; C 1.21 4.03 2.87; C -0.10 4.68 3.18"}}, {"copies": 8, "per_nm²": 6.4, "mean_of_all_copies_eV": {"rev-vdW-DF2": 6.35, "r²SCAN+rVV10": 7.06, "optB88-vdW": 6.24, "RPBE": 8.22}, "in_rev-vdW-DF2": {"copies_by_their_bonds": {"C to 1 Si": 6, "C to 1 Si; C to 1 Si and 1 W; H to 1 W": 1, "C to 1 Si and 1 W; H to 1 W": 1}, "bonds_to_the_slab_Å": {"C–Si": "1.91 to 2.11", "C–W": "2.46 to 2.60", "H–W": "1.91 to 1.95"}, "to_the_nearest_other_copy_Å": "2.76 to 2.97", "mean_bader_charge_e": -0.68, "work_function_eV": 3.88, "largest_move_of_a_slab_atom_Å": 1.47, "structure_Å": "C 4.21 4.48 4.25; C 5.65 4.57 4.23; C 6.06 4.70 2.93; C 4.88 4.71 2.04; C 3.74 4.53 2.97; C -0.02 5.57 3.79; C 1.13 6.19 4.40; C 1.89 6.77 3.43; C 1.24 6.56 2.10; C 0.02 5.80 2.45; C -2.58 9.39 4.00; C -1.19 9.10 4.29; C -0.47 9.18 3.15; C -1.37 9.58 2.02; C -2.70 9.65 2.68; C 12.75 2.44 4.42; C 14.02 2.74 3.80; C 13.82 2.90 2.46; C 12.37 2.74 2.14; C 11.79 2.38 3.47; C 8.48 6.50 4.44; C 9.89 6.53 4.12; C 10.05 6.87 2.82; C 8.71 7.12 2.22; C 7.78 6.82 3.32; C 5.39 8.31 4.28; C 6.40 9.34 4.15; C 6.54 9.65 2.83; C 5.55 8.87 2.04; C 4.94 7.96 3.05; C 2.13 11.28 3.02; C 2.66 10.02 3.11; C 2.48 9.35 1.89; C 1.83 10.19 0.92; C 1.60 11.49 1.67; C 9.22 3.74 3.08; C 8.34 2.60 3.04; C 7.96 2.40 1.75; C 8.52 3.45 0.89; C 9.36 4.25 1.83"}}], "denser_layers": "The search stopped once further copies bound over 3.5 eV more weakly than a lone one on PET-MAD. Beyond 6 in the cell further copies bind over 3.5 eV more weakly than a lone one in rev-vdW-DF2, so those rows are forced packings. A real layer may saturate well before that, or take up more by rebuilding the face further.", "whether_the_methods_agree_on_further_copies": {"margin_eV": 0.05, "on_each_member's_sign": {"agree": 6, "disagree": 0}, "on_each_pair's_order": {"agree": 14, "disagree": 1}}, "doubts": ["Some of these results are doubtful; see the notes after them."], "notes_on_the_results": {"doubts": ["With 7, 8 in the cell, atoms of the slab move by up to 1.7 Å, which the listed structures don't show. So those energies include a lifting of atoms or a rebuilding of the face, which wasn't searched for itself. They can lie several eV a cell above the lowest, so no further copy's energy is listed between such a row and the next."]}, "run_times": ["a search for a fragment's layers with the learned potential PET-MAD (164 atoms): 4,758 s on 16 vCPUs (AMD EPYC).", "anneals by molecular dynamics, and relaxations with a learned potential, and not DFT, 8 runs (94 to 164 atoms): 33 to 103 s each on one shared H100.", "relaxations with a learned potential, and not DFT, 8 runs (94 to 164 atoms): 1 to 2 s each on one shared H100.", "rev-vdW-DF2 relaxation of a slab in our DFT code, 35 runs (84 to 164 atoms): 26 to 781 s each on 16 vCPUs (AMD EPYC, Intel Xeon).", "rev-vdW-DF2 single point on a slab in our DFT code, with a search for lower electronic states, 10 runs (84 to 164 atoms): 15 to 1,061 s each on 16 vCPUs (AMD EPYC, Intel Xeon).", "r²SCAN+rVV10 single point on a slab in our DFT code, with a search for lower electronic states, 9 runs (84 to 164 atoms): 90 to 469 s each on 16 vCPUs (AMD EPYC, Intel Xeon).", "optB88-vdW single point on a slab in our DFT code, with a search for lower electronic states, 9 runs (84 to 164 atoms): 30 to 195 s each on 16 vCPUs (AMD EPYC, Intel Xeon).", "RPBE single point on a slab in our DFT code, with a search for lower electronic states, 9 runs (84 to 164 atoms): 33 to 135 s each on 16 vCPUs (AMD EPYC, Intel Xeon)."]}